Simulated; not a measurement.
{"step": "AlI* + H* → Al* + HI*", "face": "Mo(321)", "about": "Part of a network of reactions for the thermal atomic layer deposition of Mo on itself. The slab was cut from the crystal at rev-vdW-DF2's lattice (a = 3.149 Å), and is 8.2 Å thick, with its lowest 45% of atoms held. It has narrow (110) terraces, between close-packed steps. In rev-vdW-DF2's tests of this slab with Cl, CO and an adatom, a finer k-mesh than the energies' moved an energy of adsorption by up to 0.02 eV (0.9%), a wider cell (where the site was the same) by 0.010 eV (0.5%), and more held layers by 0.007 eV (0.4%), where the percentages are of those energies' mean size.", "method": "Plane-wave PAW DFT in our DFT code. rev-vdW-DF2 made the structures and vibrations, from starts that learned potentials proposed, and r²SCAN+rVV10, optB88-vdW and RPBE are single points on those structures. optB88-vdW is close kin to rev-vdW-DF2, so their agreement shows little, and RPBE has no dispersion, so it binds large fragments too weakly. A star marks what is adsorbed. Each fragment is alone in its cell on a clean face, where a film that grows is crowded and rough. Energies are electronic, with no zero-point energy unless they say so. The slab is Mo66, with its lowest 30 atoms held, in a cell of 1.11 nm² by 25 Å, with a dipole correction. Its k-mesh is 2×2 shifted for structures and 3×3 for energies, which are extrapolated from a Gaussian smearing of 0.2 eV. Each energy had a search for lower electronic states. rev-vdW-DF2's also tested for a magnet, and the other methods have spin only where it found one. Wavenumbers are with the slab held still, so by the reduced mass the stretch of a bond to one of its atoms is too low, by up to about half where that atom is much the lighter. Reactants and products are each at their lowest found, and apart, from runs that aren't among those timed here. Atoms count as bonded within 1.22 times the sum of their covalent radii plus 0.1 Å, and hollows of different stacking aren't told apart.", "search": "The learned potential PET-MAD began 36 scans and 80 guesses with the bonds half made, and refined the lowest. Another learned potential climbed from 32 copies of the lowest tops. DFT tried 2 of the lowest paths, and a lower one may exist. Moves between sites and conformers are taken to be faster than the step. One calculator jumped between all these structures, which is the likely cause of any warning on its trajectory's energy.", "known_errors": ["Against 15 barriers of small molecules on Ru, Rh, Ir and NiAl, derived from measurements (three are those of functionals that match molecular beams, one of them RPBE), the mean absolute error was 0.41 eV (46% of the mean size) in rev-vdW-DF2, 0.50 (55%) in r²SCAN+rVV10, 0.35 (39%) in optB88-vdW and 0.16 (18%) in RPBE. On average rev-vdW-DF2 put the 7 from the gas 0.56 eV (77%) too low, the 5 splittings on the surface 0.29 eV (31%) too low and the 3 recombinations 0.28 eV (22%) too high. In rev-vdW-DF2, 29 differences between them of over 0.2 eV (0.87 on average) were 58% off, and 86% had the right sign. So rev-vdW-DF2 missed our pass mark (0.2 eV and 25%, with differences under 50% off and 85% right in sign). RPBE met it. Trends between faces are barely tested. No measured case had a halogen, a precursor or a large ligand, or was on Mo or a silicide.", "In all 26 whole reactions that were checked against tabulated enthalpies (of metal halides, carbonyls and RuO₄), all four methods put the way from the gaseous precursor to the film too far uphill, by a mean 1.6 to 1.9 eV a molecule (47% to 57% of the mean size). Their spread doesn't show this error, and how it's shared among the steps is unknown.", "A random 162 steps were searched again on PET-MAD alone, about three times as hard and from another seed. In rev-vdW-DF2 its top was over 0.1 eV lower (about 14% of a typical barrier) in 24, and that much higher in 11. Only 10 of the lower ones were converged saddles that lead to the products, and those were at most 0.5 eV lower.", "As a test of the program alone, VASP made r²SCAN+rVV10 single points on the same structures for 1099 steps of smaller fragments without spin. Its barriers differed from our DFT code's by a mean 0.004 eV (0.6% of their mean size), and by at most 0.03."], "outcome": "On the lowest proposed path DFT found no saddle, and its products relaxed straight back to the reactants. The path may rise further, so the barrier is a lower bound for it. The top is no stationary point: DFT relaxed it with its reacting coordinates held where PET-MAD's path was highest, and with springs on any other bond within the adsorbate that was about to part.", "top_above_the_reactants_eV": {"r²SCAN+rVV10": 1.96, "optB88-vdW": 1.87, "RPBE": 1.88}, "reaction_energy_eV": {"rev-vdW-DF2": 2.1, "r²SCAN+rVV10": 2.36, "optB88-vdW": 2.12, "RPBE": 2.17, "range": "0.26 eV, 12% of their mean size (0.26 eV without RPBE)", "signs": "agree"}, "rates": {"about": "By transition-state theory, at kT/h over the highest in free energy of the top and the two sides, with no tunnelling, diffusion or count of equivalent paths. Where two fragments meet, a constant is per site, and is to be multiplied by both coverages. The adsorbate's atoms vibrate harmonically on a rigid slab, with imaginary modes and those under 50 cm⁻¹ raised to that, which understates the entropy of what is loosely bound.", "°C": [200, 300, 400], "forward": {"rev-vdW-DF2_zero_point_change_to_the_top_eV": -0.05, "rev-vdW-DF2_prefactor_over_the_top_at_300_°C_per_s": "8.7e+12", "log10_rate_constant_per_s": {"rev-vdW-DF2": [-8.9, -5.0, -2.2], "r²SCAN+rVV10": [-11.6, -7.2, -4.1], "optB88-vdW": [-9.1, -5.1, -2.3], "RPBE": [-9.6, -5.5, -2.6], "range": [2.7, 2.2, 1.9], "range_without_RPBE": [2.7, 2.2, 1.9]}}, "backward": "In every method its free energy only falls, so it's at the theory's ceiling of kT/h, about 1e13 per s."}, "in_rev-vdW-DF2": {"apart": {"AlI*": "Al to 6 Mo; I to 2 Mo", "H*": "H to 2 Mo", "Al*": "Al to 6 Mo", "HI*": "I to 2 Mo"}, "along_the_path": {"before": {"eV_against_the_top_on_the_structures_mesh": -1.6, "parting_Al1–I2_Å": 3.43, "forming_I2–H3_Å": 2.82, "bonded": "Al to 6 Mo; I to 2 Mo; H to 3 Mo"}, "top": {"eV_against_the_top_on_the_structures_mesh": 0.0, "parting_Al1–I2_Å": 4.59, "forming_I2–H3_Å": 1.72, "bonded": "Al to 6 Mo; I to 2 Mo; H to 3 Mo"}}, "at_the_top": {"bonds_to_the_slab_Å": {"Al1–Mo(s)": [2.58, 2.67, 2.77, 2.9, 3.03, 3.05], "I2–Mo(s)": [2.86, 3.03], "H3–Mo(s)": [2.03, 2.12, 2.13]}, "own_bonds_Å": {"I2–H3": 1.72}, "bader_charge_e": -0.01, "bader_charges_e": {"Al1": 0.43, "I2": -0.18, "H3": -0.27}, "work_function_eV": {"clean": 4.45, "with_it": 4.37}, "d_band_centre_of_the_bonded_atoms_when_clean_eV": -0.19, "largest_move_of_a_slab_atom_Å": 0.19, "wavenumbers_cm-1": "496i 88i 63 103 137 226 278 455 1465", "structure_Å": "Al1 0.00 0.00 0.83; I2 -0.27 -4.24 2.56; H3 -0.86 -4.39 0.95; Mo(s) -0.93 0.05 -1.58; Mo(s) 1.09 -1.83 -1.35; Mo(s) 0.07 2.46 -0.70; Mo(s) 2.09 0.60 -0.73; Mo(s) -2.83 -0.72 0.05; Mo(s) -0.93 -2.52 0.16; Mo(s) 1.06 -4.55 0.06; Mo(s) -1.94 -4.97 -0.77"}}, "notes": ["In rev-vdW-DF2, r²SCAN+rVV10, optB88-vdW, RPBE the top lies below the reactants or the products, so the barrier is only the rise to the higher of those."], "run_times": ["a search for a fragment's poses with the learned potential PET-MAD (68 atoms): 74 s on 16 vCPUs (Intel Xeon).", "a search for a step's saddles with the learned potential PET-MAD (69 atoms): 1,654 s on 16 vCPUs (AMD EPYC).", "rev-vdW-DF2 search for a saddle and its ends in our DFT code, with the learned potential PET-MAD choosing the steps (69 atoms): 1,080 s on 16 vCPUs (AMD EPYC).", "rev-vdW-DF2 relaxation of a slab in our DFT code (66 atoms): 29 s on 16 vCPUs (AMD EPYC).", "rev-vdW-DF2 single point on a slab in our DFT code, with a search for lower electronic states, 3 runs (66 to 69 atoms): 16 to 320 s each on 16 vCPUs (AMD EPYC).", "r²SCAN+rVV10 single point on a slab in our DFT code, with a search for lower electronic states, 2 runs (66 to 69 atoms): 117 to 204 s each on 16 vCPUs (AMD EPYC).", "optB88-vdW single point on a slab in our DFT code, with a search for lower electronic states, 2 runs (66 to 69 atoms): 36 to 99 s each on 16 vCPUs (AMD EPYC, Intel Xeon).", "RPBE single point on a slab in our DFT code, with a search for lower electronic states, 2 runs (66 to 69 atoms): 34 to 62 s each on 16 vCPUs (AMD EPYC).", "searches for saddles and their ends with a learned potential, and not DFT (69 atoms): 9 s on one shared H100.", "rev-vdW-DF2 force constants of an adsorbate by finite differences in our DFT code (69 atoms): 235 s on 16 vCPUs (AMD EPYC)."]}